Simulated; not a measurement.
{"formula": "Gd3ONTe2", "space_group": "Pnma", "property": "refractive index and optical absorption", "method": {"name": "r²SCAN by independent particles, moved to HSE06's gap, without excitons, local fields, phonons or spin–orbit coupling", "program": "dft", "known_error": "We have no test on magnets, and in our tests on 54 other crystals with direct gaps over 1.2 eV, it missed the refractive index measured below the gap by 3% on average."}, "notes": ["In a magnet one shift for all transitions is crude, and those within an ion's own shell, which colour many such crystals, are missing. If p, d or f levels of Te form a band edge, spin–orbit coupling mixes them, which can brighten a weak or forbidden transition, though not one that parity forbids, and can shrink the spread between polarisations. r²SCAN misplaces the f levels of Gd, so the transitions from or to them are unreliable.", "Spin–orbit coupling, which is left out, narrows the band gap by an estimated 0.07 eV, and may move the onsets by as much.", "The onsets share the error of HSE06's gap. In our tests on 150 semiconductors to which it gave 1 to 4 eV, HSE06 missed the measured gap by 0.3 eV on average, and was up to about 1 eV too narrow in ionic ones.", "Coordinates of k are in the reciprocal axes of the conventional cell.", "The remaining notes are on the crystal's structure and ground state.", "The gap in r²SCAN is typically 20 to 30% too narrow, by our tests.", "r²SCAN can choose the wrong magnetic order, or give one to a crystal that really has none."], "caution": "Some of these results are doubtful; see the notes after them.", "values": {"refractive_index_at_long_wavelengths": 2.72, "electronic_permittivity": 7.4, "refractive_index_at_589_nm": 3.11, "refractive_index_at_589_nm_by_polarisation": {"along a": 3.02, "along b": 3.39, "along c": 2.93}, "birefringence_at_long_wavelengths": 0.106, "birefringence_at_589_nm": 0.452, "abbe_number": null, "onset_of_direct_absorption_at_1_per_μm_eV": 1.69, "onset_above_band_gap_eV": 0.0, "onset_of_direct_absorption_at_10_per_μm_eV": 2.98, "direct_absorption_at_589_nm_per_μm": 3.8, "efficiency_of_an_ideal_solar_cell_0.5_μm_thick_by_direct_absorption_percent": 27.6}, "structure": {"cell": {"a": 13.458, "b": 4.096, "c": 12.21}, "sites": [["Gd", "4c", 0.0223, 0.25, 0.1208], ["Gd", "4c", 0.189, 0.25, 0.8526], ["Gd", "4c", 0.3949, 0.25, 0.1154], ["O", "4c", 0.0404, 0.25, 0.9333], ["N", "4c", 0.3697, 0.25, 0.2894], ["Te", "4c", 0.2722, 0.25, 0.5726], ["Te", "4c", 0.4337, 0.25, 0.848]], "relaxed_in": "r²SCAN", "starting_structure": "a calculated one from the Materials Project"}, "ground_state": {"method": "r²SCAN", "program": "dft", "energy_above_hull_meV_per_atom": 0, "magnetic_order": "antiferromagnetic"}, "notes_on_the_results": {"notes": ["Every transition is moved up by 0.37 eV, which makes the least direct gap 1.69 eV, as in HSE06. That is also its band gap.", "The transition across r²SCAN's least direct gap, at the zone-boundary point k = (0, 0, 0.5), is weak: its Kane energy 2|p|²/m is 0.44 eV, as a mean over polarisations (0.00 along a, 1.3 along b and 0.00 along c). Several states lie at each end, and the Kane energy is summed over those at one end. The first transition at that point whose mean Kane energy is 1 eV or more lies 0.46 eV higher.", "Some polarisation reaches 1 per μm at 1.69 eV, and at 2.63 eV all of them do, a spread of 0.94 eV. By axis, it is first reached at 2.18 eV along a, 1.69 eV along b and 2.63 eV along c.", "Up to 9 eV, the mean ε₂, smoothed by 0.1 eV, has peaks of 0.89 at 1.8 eV and 9.9 at 5.3 eV.", "Light of 589 nm lies above the direct gap, so the index there is the real part of a complex one, which we haven't tested and which can change fast with the wavelength. The mean index rises by 0.1195 from 656 to 486 nm, for an Abbe number of 17.7, which doesn't count, since the crystal absorbs at or near those wavelengths.", "Sunlight (AM1.5G) offers 22.6 mA/cm² above the band gap of 1.69 eV, of which a film 500 nm thick on a mirror, with no reflection at its front, absorbs 21.5. With only the radiative loss of a perfect absorber with that gap, a film's efficiency would be 27.6%."]}, "run_times": {"this_property": ["HSE06 single point with band energies (28 atoms, 12 k-points, bands at 3 k-points, spin-polarised): 1.7 min on 32 vCPUs (AMD EPYC).", "PBEsol+U single point (28 atoms, 4 k-points, spin-polarised): 21 s on 4 vCPUs (AMD EPYC).", "HSE06 single point (28 atoms, 12 k-points, spin-polarised): 69 s on 32 vCPUs (AMD EPYC).", "r²SCAN single point with independent-particle optics (28 atoms, 81 k-points, 461 bands, k·p interpolation between the k-points, spin-polarised): 6.5 min on 16 vCPUs (AMD EPYC).", "r²SCAN single point with independent-particle optics (28 atoms, 81 k-points, 1 k-point for the optics, 185 empty bands, spin-polarised): 5.0 min on 16 vCPUs (AMD EPYC).", "Together these used 4.6 vCPU-hours."]}}